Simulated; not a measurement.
{"material": "amorphous Al₆₆Hf₂₄Y₁₀ oxide", "family": "amorphous high-κ oxides", "design": {"base": "Al", "second": "Hf", "second_percent": 24, "third": "Y", "third_percent": 10, "fourth": null, "fourth_percent": 0, "nitrogen": 0}, "nominal_atomic_percent": {"Al": 25.19, "Hf": 9.16, "O": 61.83, "Y": 3.82}, "method": "One cell of this glass, which learned potentials quenched from the melt and DFT then relaxed. One cell's values scatter about the glass's. Springs kept the hot anions from pairing. So fast a quench leaves more disorder than a real glass has, and the composition may really crystallise or unmix. VASP then calculated the cells in r²SCAN+rVV10 at one k-point, without spin. A cell counts as relaxed if no force is over 0.15 eV/Å. A learned potential proposes how the ions follow a strain or a field, and directions in which it slides are pinned. That can leave one cell's modulus a fifth too high. The moduli are Voigt's averages, an upper bound. Neighbours are counted within 1.32 times the cation's usual distance to its three nearest anions, and their means are over the cations. The mean bond length averages each kind of bond's median. The formation energy is from the elements' crystals and molecules, whose runs had their own cutoff and k-meshes, with no correction. The electrons' responses are plain r²SCAN's. The spectrum is of independent electrons on a finer mesh, with the empty bands raised by HSE06's shift. Tauc's line is fitted where α is 30,000 to 200,000 per cm, and no gap is given where it ends well below the cells' lowest transitions. The index is at 633 nm, from ε∞ in a finite field, with that spectrum's dispersion.", "check_against_measurements": {"summary": "Against measurements on dense films and bulk glasses of oxides and oxynitrides, this method's mean error, and its root-mean-square error in a change, were: density 1% low and 5% (45 cases); Young's modulus 18% low and 21% (29 cases); index 1% high and 3% (34 cases); dielectric constant κ 3% low and 37% (76 cases); Tauc gap 13% low and 23% (31 cases, and 1 with no value). Over amorphous materials of all sorts, they were 1% high and 2% for 50 bond lengths, and 1% high and 13% for 53 coordination numbers. No formation energy or thermal conductivity was compared.", "properties": {"density": {"bar": "met", "least_change_taken_as_resolved": "12%"}, "Young's modulus": {"bar": "missed, with an error in a change of 21% (23% among films), against a bar of 11% and 64% for predicting no change", "least_change_taken_as_resolved": "26%"}, "refractive index": {"bar": "missed, with an error in a change of 4.1% among films, against a bar of 3.5% and 19% for predicting no change", "least_change_taken_as_resolved": "7%"}, "dielectric constant κ": {"bar": "missed, with an error in a change of 37% (45% among films), against a bar of 15% and 90% for predicting no change", "least_change_taken_as_resolved": "57%"}, "Tauc gap": {"bar": "missed, with an error in a change of 23%, against a bar of 9% and 39% for predicting no change", "least_change_taken_as_resolved": "26%"}, "mean bond length": {"bar": "missed, with an error in a change of 2.7% among films, against a bar of 2% and 22% for predicting no change", "least_change_taken_as_resolved": "4%"}, "mean coordination number": {"bar": "missed, with an error in a change of 13% (15% among films), against a bar of 10% and 69% for predicting no change", "least_change_taken_as_resolved": "17%"}}}, "atoms_in_the_cell": {"Al": 24, "Hf": 9, "O": 60, "Y": 4}, "density_g_per_cm3": 5.171, "youngs_modulus_gpa": 113.729, "mean_coordination": 5.081, "mean_bond_length_angstrom": 1.951, "formation_energy_ev_per_atom": -3.436, "static_dielectric_constant": 11.5, "refractive_index": 1.815, "tauc_gap_ev": 5.875, "bulk_modulus_gpa": 81.931, "shear_modulus_gpa": 44.823, "electronic_dielectric_constant": 3.227, "hse06_gap_between_levels_at_gamma_ev": 5.417, "failures": [], "structure_from_the_learned_potential": {"cubic_cell_side_angstrom": 10.507, "positions_angstrom": {"Al": [[9.937, 4.027, 8.38], [2.934, 9.574, 4.688], [9.813, 9.66, 4.245], [5.641, 0.22, 5.476], [9.592, 5.804, 0.519], [0.987, 2.073, 0.313], [9.1, 8.47, 10.303], [7.266, 6.861, 5.274], [7.961, 4.128, 5.955], [4.783, 5.39, 6.588], [4.931, 2.088, 10.492], [4.109, 9.967, 1.855], [1.266, 7.57, 5.249], [7.768, 6.248, 8.179], [0.144, 2.19, 3.213], [3.005, 1.721, 2.748], [5.309, 5.072, 9.803], [3.064, 10.402, 9.541], [1.336, 9.237, 7.331], [5.208, 7.852, 0.5], [8.052, 9.352, 7.01], [10.005, 0.477, 9.162], [6.84, 5.68, 1.803], [1.799, 6.277, 7.973]], "Hf": [[10.299, 1.438, 6.239], [3.875, 6.497, 3.24], [1.381, 8.099, 0.521], [2.208, 4.014, 5.293], [7.644, 1.497, 3.859], [5.276, 3.645, 4.182], [6.586, 10.293, 9.702], [7.07, 9.04, 2.459], [2.378, 5.169, 0.772]], "O": [[9.428, 4.368, 10.001], [1.032, 4.673, 7.823], [1.633, 6.64, 9.736], [1.674, 3.574, 10.264], [10.438, 8.0, 4.136], [0.925, 7.539, 7.085], [0.108, 9.372, 9.932], [4.313, 3.59, 9.784], [7.939, 7.561, 6.91], [5.569, 8.532, 9.342], [2.938, 7.819, 4.532], [1.45, 9.489, 5.595], [3.361, 4.68, 2.359], [1.414, 1.923, 2.015], [4.559, 0.774, 9.297], [8.534, 5.276, 1.891], [6.027, 1.897, 5.193], [3.708, 3.887, 6.856], [7.558, 7.828, 3.89], [3.906, 5.196, 4.862], [8.572, 4.772, 7.5], [8.644, 2.545, 5.46], [5.6, 6.927, 5.879], [6.185, 10.365, 3.789], [8.388, 5.49, 4.931], [5.624, 9.825, 0.972], [1.268, 5.813, 5.05], [1.817, 1.105, 9.592], [9.053, 2.389, 2.641], [6.048, 5.695, 8.313], [3.423, 2.686, 4.125], [8.693, 6.896, 9.549], [4.649, 8.229, 2.347], [3.072, 10.489, 3.214], [9.836, 2.295, 8.053], [8.619, 10.233, 3.057], [0.524, 5.207, 1.492], [7.955, 9.537, 0.537], [2.951, 9.471, 0.542], [1.551, 2.344, 6.359], [6.51, 4.588, 0.453], [6.751, 7.315, 1.195], [4.121, 10.015, 5.833], [8.967, 10.155, 5.758], [3.483, 6.424, 7.481], [8.419, 10.02, 8.645], [9.847, 1.546, 0.068], [0.27, 0.033, 7.633], [6.407, 9.958, 6.917], [2.313, 7.055, 1.914], [2.779, 9.243, 8.285], [9.995, 7.54, 1.074], [4.111, 1.438, 1.427], [6.208, 4.36, 5.856], [0.588, 3.606, 4.087], [6.552, 2.811, 2.822], [6.662, 1.727, 10.352], [5.764, 5.51, 3.169], [4.318, 6.312, 0.133], [0.166, 0.788, 4.258]], "Y": [[8.163, 3.059, 0.792], [4.685, 8.331, 7.325], [2.564, 2.934, 8.329], [10.11, 5.699, 3.524]]}}, "structure_relaxed_by_dft": {"cubic_cell_side_angstrom": 10.466, "positions_angstrom": {"Al": [[9.963, 3.974, 8.312], [2.903, 9.61, 4.719], [9.726, 9.607, 4.182], [5.622, 0.267, 5.508], [9.592, 5.772, 0.48], [0.916, 2.179, 0.348], [9.053, 8.472, 10.143], [7.198, 6.761, 5.168], [7.958, 4.085, 5.905], [4.791, 5.379, 6.568], [4.884, 2.123, 0.011], [4.083, 9.975, 1.877], [1.263, 7.564, 5.212], [7.77, 6.189, 8.108], [0.118, 2.208, 3.239], [2.967, 1.764, 2.768], [5.306, 5.109, 9.753], [2.949, 10.36, 9.55], [1.279, 9.142, 7.346], [5.135, 7.875, 0.497], [8.021, 9.234, 6.97], [10.213, 0.539, 9.202], [6.837, 5.701, 1.794], [1.802, 6.204, 7.931]], "Hf": [[10.283, 1.36, 6.214], [3.874, 6.501, 3.284], [1.37, 8.004, 0.534], [2.175, 4.006, 5.388], [7.596, 1.505, 3.839], [5.221, 3.656, 4.134], [6.618, 10.236, 9.661], [7.011, 9.013, 2.44], [2.473, 5.105, 0.752]], "O": [[9.458, 4.317, 9.939], [1.079, 4.595, 7.64], [1.627, 6.545, 9.689], [1.718, 3.549, 10.134], [10.427, 7.986, 4.061], [0.906, 7.457, 7.048], [0.174, 9.325, 9.914], [4.278, 3.665, 9.828], [7.885, 7.458, 6.813], [5.478, 8.566, 9.307], [2.949, 7.852, 4.552], [1.423, 9.461, 5.624], [3.478, 4.624, 2.35], [1.39, 2.018, 2.028], [4.289, 0.968, 9.222], [8.524, 5.269, 1.854], [5.992, 1.937, 5.171], [3.763, 3.858, 6.871], [7.567, 7.791, 3.84], [3.873, 5.166, 4.869], [8.572, 4.71, 7.453], [8.612, 2.485, 5.459], [5.535, 6.933, 5.781], [6.136, 10.325, 3.82], [8.382, 5.429, 4.859], [5.583, 9.844, 0.956], [1.316, 5.822, 4.97], [1.598, 1.035, 9.594], [8.997, 2.449, 2.662], [6.031, 5.685, 8.24], [3.377, 2.692, 4.163], [8.679, 6.829, 9.484], [4.64, 8.239, 2.366], [3.034, 0.025, 3.228], [9.865, 2.235, 8.041], [8.547, 10.241, 3.019], [0.582, 5.144, 1.458], [7.931, 9.499, 0.56], [2.929, 9.423, 0.58], [1.611, 2.217, 6.372], [6.505, 4.618, 0.434], [6.684, 7.318, 1.161], [4.089, 10.053, 5.87], [8.91, 10.067, 5.712], [3.476, 6.397, 7.444], [8.392, 9.68, 8.666], [9.759, 1.559, 0.124], [0.173, 10.408, 7.608], [6.404, 9.957, 6.942], [2.344, 6.975, 1.927], [2.728, 9.195, 8.286], [9.947, 7.503, 1.027], [4.072, 1.458, 1.449], [6.215, 4.395, 5.795], [0.558, 3.573, 4.191], [6.481, 2.796, 2.766], [6.592, 1.724, 10.247], [5.787, 5.547, 3.19], [4.286, 6.329, 0.111], [0.156, 0.76, 4.212]], "Y": [[8.106, 3.055, 0.78], [4.64, 8.312, 7.28], [2.716, 2.751, 8.295], [10.107, 5.668, 3.479]]}}, "run_times": ["melt and quench on the learned potential PET-MAD-S 1.6 (with VASP's single points, to correct its pressure), 6 runs (97 to 102 atoms): 5,085 to 11,370 s each on 4 vCPUs (AMD EPYC).", "r²SCAN+rVV10 relaxation in VASP, 6 runs (97 to 102 atoms): 248 to 479 s each on 16 vCPUs (AMD EPYC, Intel Xeon).", "r²SCAN response to a field in VASP, 4 runs (97 to 102 atoms): 673 to 2,495 s each on 16 vCPUs (AMD EPYC, Intel Xeon).", "r²SCAN+rVV10 force constants in VASP, 4 runs (97 to 102 atoms): 524 to 740 s each on 16 vCPUs (AMD EPYC, Intel Xeon).", "r²SCAN+rVV10 elastic constants in VASP, 6 runs (97 to 102 atoms): 664 to 1,415 s each on 16 vCPUs (AMD EPYC, Intel Xeon).", "HSE06 levels in VASP, 4 runs (97 to 102 atoms): 156 to 208 s each on 16 vCPUs (AMD EPYC, Intel Xeon).", "r²SCAN optical spectrum in VASP, 4 runs (97 to 102 atoms): 366 to 591 s each on 16 vCPUs (AMD EPYC, Intel Xeon)."]}